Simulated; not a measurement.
{"film": "amorphous In–Ga–Zn oxide (In:Ga:Zn = 2:3:1)", "defect": "one added H", "method": "Plane-wave PAW DFT in VASP 6.6.1, with the potentials In_d, Ga_d_GW, Zn, O and H, at 450 eV, in a periodic amorphous cell of about 72 metal atoms, made self-consistent at the one k-point (¼, ¼, ¼). Each run begins with a rough one in PBEsol, which in a charged cell gives a BRMIX warning, as it starts from neutral atoms. Every run is a single point at a structure that r²SCAN relaxed in our DFT code, in a cell that a learned potential had quenched. A defect's structure is a minimum from a search about one site. It needn't be the lowest there, nor its charge the stable one. The cell has one defect for about 100 O, and a uniform background cancels any charge. Its O are matched to the perfect film's by the least movement, which also names any vacant site, and a distance from the defect is from the nearest of that site and its H. r²SCAN and LAK are meta-GGAs, and HSE06 is a screened hybrid. A shift is a core electron's binding energy, as XPS sees it, less its element's mean in the perfect cell. An initial-state shift has no hole, and is that of the depth of r²SCAN's 1s level, for the metals too. A shift with the hole comes from the cost in total energy of taking an electron from one atom's O 1s, In 3d, Ga 2p or Zn 2p shell and out of the cell, while the valence electrons relax, without spin, and the atoms and the other core electrons are held. That cost less the 1s level's depth is set against its mean over eight O, or two atoms of that metal, drawn at random from the perfect cell, and the difference is added to the initial-state shift. A defect's cell is aligned with the perfect one on the levels of the half of the atoms that lie furthest from the defect. The atoms described are any hydroxyl's O, the nearest metal to any H on metal and, where electrons are trapped, the nearby metal or pair of metals whose spheres gain most s electrons in r²SCAN. Beside an H, those must also match the metals that hold the electrons in our DFT code. If that leaves no O or no metal, the most changed one is added, which is that within 4 Å whose 1s level the defect moves most, up or down. In, Ga and Zn count as bonded to O within 2.65, 2.35 and 2.5 Å, and to H within 2.45, 2.2 and 2.25, and H to O within 1.3.", "film's_making": "The film is modelled by 8 cubic, periodic and stoichiometric cells of 174 atoms, with no surface and no hydrogen of their own. A learned potential cooled each from a melt, at 10 K/ps from 1,900 to 700 K, at no pressure. r²SCAN relaxed the cells to zero pressure, though a cube keeps a shear stress of about 1 GPa, and aged them: it put a vacancy (neutral, and +2) or a proton at each O, or a hydride beside each metal atom, relaxed, undid that and relaxed again, and kept any form that was over 0.04 eV lower with no O–O or metal–metal bond. A wider search can still find lower ones. A sputtered or ALD film isn't made so, and its structure may differ.", "known_errors": "An initial-state shift can have the wrong sign beside a defect: in our first 450 or so defects, r²SCAN's hole added 0.4 to 1.0 eV at a hydroxyl, and took 0.3 to 1.0 eV from a metal with trapped electrons, 0.2 ± 0.1 from a hydride's metal and 0.1 ± 0.2 from an O beside a vacancy. Beside a charged defect that was alone, with no free carriers, the shifts would be roughly 0.2 eV higher for each positive charge and lower for each negative one, which can be 100% of them, and that isn't added. The few drawn atoms leave the zero of the shifts with a hole unsure by about 0.04 eV, or 8% of a shift of 0.5 eV. In five defects' cells, a cutoff of 600 eV or four k-points moved r²SCAN's shifts by at most 0.01 eV, or 2% of their mean size. Between gases, such shifts were within about 5% of those of PySCF with all electrons, though each metal had only two or three gases. No larger cell was tried, and no second code has repeated a film.", "lab_check": "Against hydroxyls' measured O 1s shifts in eight crystalline hydroxides and oxyhydroxides, r²SCAN's were 14% (0.16 eV) off on average, mostly too small, which passes our bar of 25%. LAK's and HSE06's were 12% off. In amorphous InGaZnO₄, ZnGa₂O₄ and ZnAl₂O₄, seven separations of O 1s from a metal's line, less the same in that metal's own oxide, were 92% (0.23 eV) off in r²SCAN, which misses that bar, though the sources themselves scatter by 0.1 to 0.3 eV. The shifts of metal–metal bonds in GaSe and InSe had the right sign and were 33% too small, but are too few for a test. No shift at a vacancy or a hydride was checked.", "series": "XPS shifts: added H atoms in amorphous In–Ga–Zn oxide (In:Ga:Zn = 2:3:1)", "cell": {"name": "cell 5, site 122", "atoms_with_no_defect": "In24 Ga36 Zn12 O102", "side_Å": 12.95, "film's_density_g/cm³": 5.81}, "charge": "+1", "hydrogen_is": "a hydroxyl", "atoms_within_4_Å_of_the_defect_or_described_below,_by_their_numbers_in_this_cell,_xyz_in_Å": "H 174: 0.00 0.00 0.00; O 88: -0.63 0.46 0.60; O 156: 1.18 -0.59 -1.03; O 128: -0.03 -2.32 0.85; Ga 26: -2.41 0.82 0.06; Ga 25: 1.64 -1.97 0.17; Ga 36: 1.99 1.09 -1.31; Zn 70: -1.60 -2.19 -0.43; O 95: -2.45 -0.55 -1.25; In 4: -0.34 1.00 2.60; O 99: 0.83 2.49 -1.03; Zn 71: 0.03 -0.83 -2.72; O 129: -0.47 1.10 -3.10; Ga 37: -0.77 2.58 -1.98; O 137: -0.55 -2.61 -2.08; O 122: 1.91 0.77 2.70; O 82: -2.36 2.18 -1.16; O 100: -2.41 1.73 1.87; O 153: 3.40 1.18 -0.11; O 135: 3.08 -1.46 1.15; Ga 56: -0.41 -2.46 2.65; O 123: -0.58 -0.86 3.56; Ga 28: 3.35 0.43 1.59; O 165: -0.05 3.16 2.24", "atoms": [{"line": "O 1s of atom 88", "is": "a hydroxyl's O", "neighbours_(and_how_many_O_each_metal_has)": "Ga at 1.90 Å (5 O), In at 2.09 Å (6 O); H at 0.983 Å", "from_the_defect_Å": 0.98, "in_the_perfect_film": "Ga at 1.83 Å (5 O), Zn at 2.09 Å (5 O), In at 2.10 Å (6 O)", "moved_from_there_Å": 0.68, "initial-state_shift_in_r²SCAN_eV": 0.23, "of_which_the_change_from_the_perfect_film_eV": 1.03, "shift_with_the_hole_eV": {"r²SCAN": 0.88, "LAK": 1.03, "HSE06": 0.89}}, {"line": "Ga 2p of atom 26", "is": "the most changed metal within 4 Å", "neighbours": "O at 1.83, 1.90, 1.90, 1.98 and 2.02 Å; nearest metal Ga at 2.77 Å", "from_the_defect_Å": 2.55, "in_the_perfect_film": "O at 1.82, 1.83, 1.93, 1.96 and 2.12 Å; nearest metal Ga at 2.80 Å", "moved_from_there_Å": 0.11, "initial-state_shift_in_r²SCAN_eV": -0.23, "of_which_the_change_from_the_perfect_film_eV": 0.39, "shift_with_the_hole_eV": {"r²SCAN": -0.2, "LAK": -0.18, "HSE06": -0.22}}], "other_atoms_within_4_Å": {"columns": "the atom (and its neighbours), its distance from the defect in Å, its initial-state shift in r²SCAN, and the change in that from the perfect film, in eV", "rows": ["O 156 (Ga2Zn) 1.67 0.40 0.46", "O 128 (Ga2Zn) 2.47 0.26 0.25", "Ga 25 (4 O) 2.57 0.35 0.32", "Ga 36 (4 O) 2.62 0.21 0.29", "Zn 70 (4 O, was 5 O) 2.75 0.01 0.36", "O 95 (Ga2Zn, was InGa2Zn) 2.80 -0.33 0.30", "In 4 (6 O) 2.80 -0.02 -0.17", "O 99 (InGa2) 2.82 0.41 0.10", "Zn 71 (4 O) 2.84 0.22 0.14", "O 129 (Ga2Zn) 3.33 0.33 0.05", "Ga 37 (4 O) 3.34 0.15 0.08", "O 137 (GaZn3) 3.38 0.50 0.07", "O 122 (InGa2) 3.39 0.28 0.02", "O 82 (InGa2) 3.42 -0.24 0.09", "O 100 (In2Ga2) 3.51 0.06 0.12", "O 153 (In2Ga2, was InGa2) 3.60 0.34 0.40", "O 135 (Ga3) 3.60 0.34 0.15", "Ga 56 (4 O) 3.64 -0.18 -0.01", "O 123 (In2GaZn) 3.71 -0.06 -0.29", "Ga 28 (5 O, was 4 O) 3.73 0.14 0.15", "O 165 (In4) 3.87 0.35 -0.01"]}, "initial-state_shifts_in_r²SCAN_of_the_cell's_101_O_other_than_a_hydroxyl's": {"mean_change_from_the_perfect_film_of_the_13_within_4_Å_eV": 0.13, "greatest_eV": {"here": 1.0, "at_the_same_sites_in_the_perfect_film": 1.01}, "number_over_+0.8_eV": {"here": 2, "at_the_same_sites_in_the_perfect_film": 2}}, "rough_addition_to_the_shifts_beside_the_defect_if_it_were_alone,_with_no_background_or_free_carriers,_as_a_point_charge_in_the_film's_calculated_static_permittivity_eV": 0.2, "mean_seconds_for_one_hole_on_16_vCPUs,_with_the_last_two_starting_from_r²SCAN's_orbitals": {"the start in PBEsol": 283, "r²SCAN": 456, "LAK": 715, "HSE06": 3257}, "run_times": ["r²SCAN ground state, with core levels and field gradients, in VASP, 2 runs (174 to 175 atoms): 754 to 768 s each on 16 vCPUs (AMD EPYC, Intel Xeon).", "single points with a core hole in r²SCAN, then LAK, then HSE06, in VASP, 2 runs (175 atoms): 4,472 to 4,953 s each on 16 vCPUs (AMD EPYC).", "LAK ground state, with core levels and field gradients, in VASP (175 atoms): 1,370 s on 16 vCPUs (Intel Xeon).", "HSE06 ground state, with core levels and field gradients, in VASP (175 atoms): 3,688 s on 16 vCPUs (AMD EPYC)."]}